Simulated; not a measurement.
{"title": "OH* → O* + H*, at two bonded surface atoms (In–OH and N–H) on InN(11-20)", "sort": "decomposition of an adsorbed fragment", "process": "epitaxy on InN from the vapour, or its doping, pretreatment or contamination", "equation": "OH* → O* + H*", "surface": "InN(11-20): the unreconstructed a-plane. It is clean but for the reacting site. The site is two bonded surface atoms (In and N), of which the first bears OH and the second H. In the equation, * marks a group on the surface.", "series": [{"series": "decomposition of an adsorbed fragment, as the crystal changes (reaction: OH* → O* + H*; face: (11-20); cover of the other sites: none; site: two bonded surface atoms; other atom's group: H)", "what_changes": "the crystal", "here": "InN, at two bonded surface atoms (In–OH and N–H)"}, {"series": "decomposition of an adsorbed fragment, as the reaction changes (crystal: InN; face: (11-20); cover of the other sites: none; site: two bonded surface atoms; other atom's group: H)", "what_changes": "the reaction", "here": "OH* → O* + H*, at two bonded surface atoms (In–OH and N–H)"}, {"series": "decomposition of an adsorbed fragment, as the face changes (reaction: OH* → O* + H*; crystal: InN; cover of the other sites: none; other atom's group: H; at two bonded surface atoms (In–OH and N–H))", "what_changes": "the face", "here": "(11-20)"}], "method": {"slab": "The slab has 5 atomic layers, and was built at the bulk's r²SCAN+rVV10 lattice constants. Its lowest layer is held, as is the underside's ending of H. The top's reconstruction and cover were chosen, and weren't tested against others. For this record DFT relaxed all but the 32 held atoms of the slab's 99 (In₄₀N₄₀H₁₈O), in a periodic cell of 12.25 by 11.41 Å at 90° (1.40 nm²) that is 22.5 Å high.", "dft": "Plane-wave PAW DFT in our DFT code, with a cutoff of 540 eV (around which the plane waves fade out), a 2×2 mesh of k-points shifted from Γ by 0.5 and 0.5 of a step, Gaussian smearing of 0.02 eV and a dipole correction. Structures were converged on r²SCAN+rVV10's own forces, to 0.03 eV/Å unless a doubt says otherwise, by our optimiser, in which a learned potential only chooses the next point. Each energy is then a single point with a search for lower electronic states, magnetic ones included. The values in HSE06-D3(BJ), rev-vdW-DF2, RPBE and ωB97M-V are such single points on r²SCAN+rVV10's structures, and not those methods' own minima or saddles. RPBE has no dispersion term, so can put a state that dispersion binds, as it does a large adsorbed molecule, far too high. The values on a finer k-mesh are single points on the same structures. VASP 6.6.1 repeated r²SCAN+rVV10's single points, with its own PAW datasets and a cutoff of 600 eV.", "search": "Paths were searched with the potential PET-MAD (PET-MAD-S 1.6, learned from r²SCAN without spin), with D3(BJ) added. From 21 choices of reacting atoms it relaxed 97 poses with the bonds half made, tried to climb from 16 of them to saddles, and drove the bonds from 10 other starts, and found 14 paths, repeats included. The choices were of these sorts: the group's H moves to a surface N atom that is bonded to its site, and its O atom bonds to a surface N atom that is bonded to its site; the group's H moves to a surface N atom that is bonded to its site, and its O atom bonds to a surface N atom that is three or more bonds from its site; the group's H moves to a surface N atom that is bonded to its site, and its O atom bonds to a surface In atom that is two bonds from its site; the group's H moves to a surface N atom that is three or more bonds from its site, and its O atom bonds to a surface N atom that is bonded to its site; the group's H moves to a surface N atom that is three or more bonds from its site, and its O atom bonds to a surface N atom that is three or more bonds from its site; the group's H moves to a surface N atom that is three or more bonds from its site, and its O atom bonds to a surface In atom that is two bonds from its site; the group's H moves to a surface In atom that is two bonds from its site, and its O atom bonds to a surface N atom that is bonded to its site; the group's H moves to a surface In atom that is two bonds from its site, and its O atom bonds to a surface N atom that is three or more bonds from its site. 3 of the lowest paths were then tried in DFT. The record gives one that runs downhill from the gas if there is one, and otherwise the lowest, preferring those without side reactions. Each saddle has a negative curvature in DFT, and was followed down on both sides. A lower path, or another reaction altogether, may exist.", "zero_point_terms": "They are harmonic, from the vibrations of 10 atoms at and around the reacting bonds, with all the others held. Each is for r²SCAN+rVV10's own states, and needn't suit a method whose value is between others.", "warnings": "The optimiser's points go through the program's interface for dynamics, which can warn of a trajectory's energy whenever the search jumps to an unrelated structure. A real change of electronic state at a given structure shows against its single point, and is then listed as a doubt."}, "known_errors": ["This sort of step missed our check against measurements. Against a barrier that we estimated from the measured lifetime of SiH₃ on Si(001) and an assumed prefactor, with zero-point terms added and the lowest of our mechanisms, r²SCAN+rVV10 was 0.34 eV too low (36% of its size). On the same structures the error was 0.34 eV (37%) in HSE06-D3(BJ), 0.53 eV (56%) in rev-vdW-DF2, 0.40 eV (43%) in RPBE.", "In 94 random steps of this kind, a second search with two to four times the tries found a path more than 0.1 eV lower, or one with no barrier, in 6, where barriers averaged 1.0 eV. Six slower ones hadn't ended, and neither search can find a mechanism that wasn't among its routes.", "On our structures, mostly of non-metals, VASP's single points repeated 133 of r²SCAN+rVV10's barriers to 0.008 eV on average (1% of their mean size), and 159 reaction energies to 0.012 eV (1%). A finer k-mesh moved such values by under 0.01 eV on average (under 1%), and by 0.17 eV at most.", "Energies are electronic ones, extrapolated to no smearing, with no zero-point, thermal or entropy terms and no spin–orbit coupling. They hold for this slab and coverage, and the slab's size wasn't varied for this case."], "reacting_bonds": {"site_and_mechanism": "the group's H moves to a surface N atom that is three or more bonds from its site, and its O atom bonds to a surface In atom that is two bonds from its site", "bonds_to_form": ["H99–N4", "O98–In5"], "bonds_to_break": ["O98–H99"]}, "outcome": "One saddle was found on the path.", "values": [{"quantity": "barrier", "definition": "The energy of the saddle less that of the surface before the step.", "eV": {"r²SCAN+rVV10": 0.75, "HSE06-D3(BJ)": 0.89, "rev-vdW-DF2": 0.71, "RPBE": 0.84, "ωB97M-V": 0.98, "r²SCAN+rVV10 on a finer k-mesh": 0.75, "r²SCAN+rVV10 in VASP": 0.75}, "agreement": "The slab's 4 methods with dispersion span 0.27 eV, or 36% of r²SCAN+rVV10's value.", "zero_point_term_to_add_eV": {"r²SCAN+rVV10": -0.11}}, {"quantity": "reverse barrier", "definition": "The energy of the saddle less that of the path's end.", "eV": {"r²SCAN+rVV10": 0.25, "HSE06-D3(BJ)": 0.24, "rev-vdW-DF2": 0.22, "RPBE": 0.24, "ωB97M-V": 0.33, "r²SCAN+rVV10 on a finer k-mesh": 0.25, "r²SCAN+rVV10 in VASP": 0.24}, "agreement": "The slab's 4 methods with dispersion span 0.11 eV, or 44% of r²SCAN+rVV10's value.", "zero_point_term_to_add_eV": {"r²SCAN+rVV10": -0.12}}, {"quantity": "reaction energy", "definition": "The energy of the path's end less that of the surface before the step. It's negative where the step releases energy. The product is the minimum in which this path ends, and may not be the lowest.", "eV": {"r²SCAN+rVV10": 0.5, "HSE06-D3(BJ)": 0.64, "rev-vdW-DF2": 0.48, "RPBE": 0.6, "ωB97M-V": 0.65, "r²SCAN+rVV10 on a finer k-mesh": 0.5, "r²SCAN+rVV10 in VASP": 0.5}, "agreement": "The slab's 4 methods with dispersion agree on the sign, and span 0.17 eV, or 34% of r²SCAN+rVV10's value. RPBE, without dispersion, has the same sign as r²SCAN+rVV10.", "zero_point_term_to_add_eV": {"r²SCAN+rVV10": 0.01}}], "rate_constants": {"about": "log₁₀ of rates in s⁻¹ over one saddle at one site, by harmonic transition-state theory. Each takes its method's energies, and r²SCAN+rVV10's quantum vibrations of the atoms that the zero-point terms cover, with those under 50 cm⁻¹ raised to that. The spread is that of the methods with dispersion. It isn't the whole error, since tunnelling, other paths, anharmonic motion and the other atoms' entropy are left out. None is given where a barrier is too low for the theory, or from a molecule that the method binds by under 3kT. They haven't been checked against measurements, and aren't rates of growth or etching.", "tables": [{"of": "From the surface before the step over the saddle.", "rates": [{"celsius": 400, "log10_per_second": {"r²SCAN+rVV10": 7.5, "HSE06-D3(BJ)": 6.4, "rev-vdW-DF2": 7.8, "RPBE": 6.8, "ωB97M-V": 5.7}, "spread_in_decades": 2.1}, {"celsius": 550, "log10_per_second": {"r²SCAN+rVV10": 8.3, "HSE06-D3(BJ)": 7.5, "rev-vdW-DF2": 8.6, "RPBE": 7.8, "ωB97M-V": 6.9}, "spread_in_decades": 1.7}, {"celsius": 700, "log10_per_second": {"r²SCAN+rVV10": 8.9, "HSE06-D3(BJ)": 8.2, "rev-vdW-DF2": 9.1, "RPBE": 8.5, "ωB97M-V": 7.7}, "spread_in_decades": 1.4}]}, {"of": "Backwards from the path's end over the saddle.", "rates": [{"celsius": 400, "log10_per_second": {"r²SCAN+rVV10": 11.9, "HSE06-D3(BJ)": 11.9, "rev-vdW-DF2": 12.1, "RPBE": 11.9, "ωB97M-V": 11.3}, "spread_in_decades": 0.8}, {"celsius": 550, "log10_per_second": {"r²SCAN+rVV10": 12.1, "HSE06-D3(BJ)": 12.1, "rev-vdW-DF2": 12.3, "RPBE": 12.1, "ωB97M-V": 11.6}, "spread_in_decades": 0.7}, {"celsius": 700, "log10_per_second": {"r²SCAN+rVV10": 12.3, "HSE06-D3(BJ)": 12.3, "rev-vdW-DF2": 12.4, "RPBE": 12.3, "ωB97M-V": 11.8}, "spread_in_decades": 0.6}]}]}, "notes": ["The search met a form of the surface 0.07 eV below the one that it began from, and energies count from the lower. A state that doesn't share that form may be too high by about as much.", "A separate search over sites and conformers found no product of this equation alone that lies more than 0.05 eV below this path's."], "states": {"about": "All of these are r²SCAN+rVV10's, unless a key names another method. An atom's number is its place in the cell, and a bonded neighbour is any atom within about 1.3 times the sum of the covalent radii, which at a saddle can be a mere contact. Energies count from the surface before the step, with any arriving gas far away. An imaginary wavenumber is from DFT's curvature along a direction that the optimiser's model gave, so its size is a lower limit. Stiff vibrations are the harmonic ones above 1300 cm⁻¹, of the atoms around the reacting bonds alone. A slab's gap and edges are those of the whole thin slab at its k-points, surface states and underside included, so they aren't the material's own. Those points omit Γ, so they can overstate even the slab's gap, and serve only to compare states. The dipole is the whole cell's, and is positive where its positive end is on top.", "in_order": [{"state": "the surface before the step", "is": "a minimum", "energy_eV": 0.0, "lengths_Å": {"H99–N4": 2.19, "O98–In5": 3.56, "O98–H99": 0.97}, "stiff_vibrations_per_cm": [3442, 3660], "bonded_neighbours_Å": {"N4": "In5 2.06, In2 2.07, In22 2.15", "In5": "N4 2.06, N7 2.11, N19 2.12", "O98": "H99 0.97, In10 2.01", "H99": "O98 0.97"}, "bader_charges_e": {"N4": -1.43, "In5": 1.47, "O98": -1.22, "H99": 0.56}, "gap_eV": {"r²SCAN+rVV10": 1.36, "HSE06-D3(BJ)": 2.03}, "band_edges_from_the_vacuum_eV": {"r²SCAN+rVV10": {"highest_filled": -5.74, "lowest_empty": -4.38}, "HSE06-D3(BJ)": {"highest_filled": -6.13, "lowest_empty": -4.11}}, "dipole_e_Å": 0.15}, {"state": "the path's start", "is": "a minimum", "energy_eV": 0.0, "lengths_Å": {"H99–N4": 2.19, "O98–In5": 3.56, "O98–H99": 0.97}, "stiff_vibrations_per_cm": [3442, 3660], "bonded_neighbours_Å": {"N4": "In5 2.06, In2 2.07, In22 2.15", "In5": "N4 2.06, N7 2.11, N19 2.12", "O98": "H99 0.97, In10 2.01", "H99": "O98 0.97"}, "bader_charges_e": {"N4": -1.43, "In5": 1.47, "O98": -1.22, "H99": 0.56}, "gap_eV": {"r²SCAN+rVV10": 1.36, "HSE06-D3(BJ)": 2.03}, "dipole_e_Å": 0.15}, {"state": "the saddle", "is": "a saddle", "energy_eV": 0.75, "lengths_Å": {"H99–N4": 1.22, "O98–In5": 2.28, "O98–H99": 1.32}, "angles_deg": {"O98–H99–N4": 146, "H99–O98–In5": 70}, "imaginary_wavenumber_per_cm": 1191, "stiff_vibrations_per_cm": [1301, 1613, 3445], "bonded_neighbours_Å": {"N4": "H99 1.22, In2 2.06, In22 2.14, In5 2.15", "In5": "N7 2.13, N4 2.15, N19 2.19, H99 2.21, O98 2.28", "O98": "In10 2.05, In5 2.28", "H99": "N4 1.22, In5 2.21"}, "bader_charges_e": {"N4": -1.48, "In5": 1.58, "O98": -1.21, "H99": 0.53}, "gap_eV": {"r²SCAN+rVV10": 1.37, "HSE06-D3(BJ)": 2.04}, "dipole_e_Å": 0.28}, {"state": "the path's end", "is": "a minimum", "energy_eV": 0.5, "lengths_Å": {"H99–N4": 1.03, "O98–In5": 2.13, "O98–H99": 2.01}, "stiff_vibrations_per_cm": [3309, 3436], "bonded_neighbours_Å": {"N4": "H99 1.03, In2 2.08, In22 2.16, In5 2.19", "In5": "O98 2.13, N7 2.16, N4 2.19, N19 2.24", "O98": "In10 2.03, In5 2.13", "H99": "N4 1.03"}, "bader_charges_e": {"N4": -1.43, "In5": 1.61, "O98": -1.19, "H99": 0.42}, "gap_eV": {"r²SCAN+rVV10": 1.32, "HSE06-D3(BJ)": 2.02}, "dipole_e_Å": 0.26}]}, "structures": {"about": "Positions in Å of the reacting groups and the atoms that hold them, with the vacuum along +z. The slab is periodic in its plane, so two bonded atoms may be printed a cell apart. The minima and saddles are r²SCAN+rVV10's.", "the path's start": "In2 6.99 0.13 14.32; N4 7.21 2.17 14.54; In5 5.31 2.95 14.33; N7 5.11 5.05 14.45; In10 7.23 5.80 14.66; N19 4.10 2.21 12.76; In22 8.21 2.91 12.78; O98 7.77 4.68 16.24; H99 7.78 3.76 15.94", "the saddle": "In2 7.02 0.03 14.35; N4 7.28 2.07 14.44; In5 5.41 3.13 14.49; N7 4.94 5.20 14.36; In10 7.12 5.73 14.67; N19 4.18 2.25 12.89; In22 8.24 2.89 12.71; O98 7.01 4.04 15.83; H99 7.46 2.93 15.29", "the path's end": "In2 7.01 -0.12 14.33; N4 7.27 1.94 14.37; In5 5.48 3.18 14.57; N7 4.92 5.25 14.33; In10 7.09 5.77 14.71; N19 4.24 2.27 12.95; In22 8.25 2.90 12.71; O98 6.90 4.11 15.86; H99 7.67 2.37 15.21"}, "run_times": ["relaxations with the learned potential PET-MAD and D3(BJ) (99 atoms): 76 s on 8 vCPUs (Intel Xeon).", "search for the step's paths with the learned potential PET-MAD and D3(BJ) (99 atoms): 1,599 s on 16 vCPUs (AMD EPYC).", "r²SCAN+rVV10 relaxation in our DFT code, with the learned potential PET-MAD choosing the steps, 2 runs (99 atoms): 105 to 218 s each on 16 vCPUs (Intel Xeon).", "r²SCAN+rVV10 single point in our DFT code, with a search for lower electronic states, 6 runs (99 atoms): 117 to 461 s each on 16 vCPUs (AMD EPYC, Intel Xeon).", "r²SCAN+rVV10 search for saddles and their ends in our DFT code, with the learned potential PET-MAD choosing the steps (99 atoms): 2,069 s on 16 vCPUs (Intel Xeon).", "rev-vdW-DF2 single point in our DFT code, with a search for lower electronic states (99 atoms): 112 s on 16 vCPUs (Intel Xeon).", "RPBE single point in our DFT code, with a search for lower electronic states (99 atoms): 255 s on 16 vCPUs (Intel Xeon).", "HSE06-D3(BJ) single point in our DFT code, with a search for lower electronic states (99 atoms): 25 s on one H100.", "ωB97M-V single point in our DFT code, with a search for lower electronic states (99 atoms): 61 s on one H100.", "rev-vdW-DF2 single points on 3 structures in our DFT code, with a search for lower electronic states (99 atoms): 422 s on 16 vCPUs (AMD EPYC 9755).", "RPBE single points on 3 structures in our DFT code, with a search for lower electronic states (99 atoms): 573 s on 16 vCPUs (Intel Xeon).", "HSE06-D3(BJ) single points on 3 structures in our DFT code, with a search for lower electronic states (99 atoms): 72 s on one H100.", "ωB97M-V single points on 3 structures in our DFT code, with a search for lower electronic states (99 atoms): 177 s on one H100.", "r²SCAN+rVV10 single points on 3 structures in our DFT code, with a search for lower electronic states (99 atoms): 974 s on 16 vCPUs (AMD EPYC).", "r²SCAN+rVV10 force constants by finite differences in our DFT code, 4 runs (99 atoms): 990 to 1,732 s each on 16 vCPUs (AMD EPYC, AMD EPYC 9755, Intel Xeon).", "search for the lowest product with the learned potential PET-MAD and D3(BJ) (99 atoms): 391 s on 16 vCPUs (AMD EPYC)."]}